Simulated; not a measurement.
{"title": "HF breaking the last Si–O back bond of (*O)SiF₃, on α-quartz SiO₂(10-10) with 7.6 vicinal silanols per nm² (after 2 HF)", "sort": "cleavage of the last back bond", "process": "chemical etching, by neutral molecules or atoms in a vacuum, with no ions, light or solvent", "equation": "(*O)SiF₃ + HF(g) → *OH + SiF₄(g)", "notation": "A star marks an atom that is bound to the rest of the solid, a dot a dangling bond, and (g) one molecule or atom in the gas.", "surface": "α-quartz SiO₂(10-10) with 7.6 vicinal silanols per nm². On the reacting Si atom, F took the place of OH. The surface had already been through (*O)₃SiF + HF(g) → (*O)₂SiF₂ + *OH. Then came (*O)₂SiF₂ + HF(g) → (*O)SiF₃ + *OH. Each earlier step gave the lowest such product that a search found, whatever its barrier.", "molecules": ["HF, hydrogen fluoride"], "series": [{"series": "A molecule breaks one of a surface atom's bonds (the proton's relay: none; the surface: α-quartz SiO₂(10-10) with 7.6 vicinal silanols per nm²; the site: 1; the bond: to *O (a back bond); the atom's end groups: F₃; the atom's bonds to the solid: 1; the earlier steps: 2 × HF)", "what_changes": "the etchant", "here": "HF"}, {"series": "A molecule breaks one of a surface atom's bonds (the etchant: HF; the surface: α-quartz SiO₂(10-10) with 7.6 vicinal silanols per nm²; the site: 1; the bond: to *O (a back bond); the atom's end groups: F₃; the atom's bonds to the solid: 1; the earlier steps: 2 × HF)", "what_changes": "the proton's relay", "here": "none"}, {"series": "A molecule breaks one of a surface atom's bonds (the etchant: HF; the proton's relay: none; the atom's end groups: F₃; the atom's bonds to the solid: 1; the earlier steps: 2 × HF; the kind of bond: one to the solid)", "what_changes": "the surface and its site", "here": "α-quartz SiO₂(10-10) with 7.6 vicinal silanols per nm²; site 1; (*O)SiF₃; bond to *O (a back bond)"}, {"series": "A molecule breaks one of a surface atom's bonds (the etchant: HF; the proton's relay: none; the surface: α-quartz SiO₂(10-10) with 7.6 vicinal silanols per nm²; the site: 1; the atom's end groups at first: F; the kind of bond: one to the solid; the earlier steps' gas: HF)", "what_changes": "the number of earlier steps on that atom", "here": "2, (*O)SiF₃, bond to *O (a back bond)"}], "method": {"slab": "The slab was cut from the bulk crystal, with six planes of Si. Its lowest layers are held at the bulk's places, and their cut bonds are capped with OH. Its top was annealed with the learned potential PET-MAD-S 1.6, and r²SCAN+rVV10 then chose among several forms. For this record DFT relaxed all but the 50 held atoms of the slab's 123 (Si₃₀H₂₁O₆₉F₃), in a periodic cell of 11.12 by 11.80 Å at 85° (1.31 nm²) that is 25 Å high. The cell's sides and the held atoms' places were set beforehand, with our DFT code, another plane-wave PAW code.", "dft": "Plane-wave PAW DFT in VASP 6.6.1, with a cutoff of 500 eV, the Γ point alone, Gaussian smearing of 0.01 eV and a dipole correction. Each gas is one molecule in a box, at the same cutoff. The PAW datasets are VASP's F_GW_new, H_GW, O_GW_new and Si, whose projectors are applied in real space on slabs. Structures were converged on r²SCAN+rVV10's own forces, to 0.03 eV/Å unless a doubt says otherwise, by our optimiser, in which a learned potential only chooses the next point. Each energy is then a single point from a fresh start, with its total moment held at a whole number. Where a closed shell on a slab had orbitals that polarise easily, or a narrow gap, a start with opposed moments was tried too, and a triplet if that won, if the gap was narrow or, in r²SCAN+rVV10, if one atom had filled and empty levels close together. A molecule with a small gap was tried at other total moments. Other methods began from r²SCAN+rVV10's moments, and on a slab kept an open shell's total. The lowest state is given, and that search can miss a lower one. The values in HSE06-D3(BJ), rev-vdW-DF2 and RPBE are such single points on r²SCAN+rVV10's structures, and not those methods' own minima or saddles. RPBE has no dispersion term, so can put a state that dispersion binds, as it does a large adsorbed molecule, far too high. Short launches in RPBE start each run, seed its spins, and print the charges of r²SCAN+rVV10's orbitals, which they then hold still. Their energies and forces, of which VASP can warn, aren't used. HSE06's exact exchange is on VASP's coarser grid (PRECFOCK = Fast), which by an estimate puts about 1% of such cases off by 0.02 to 0.05 eV, or over 10% of a small value.", "search": "Paths were searched with the potential PET-MAD (PET-MAD-S 1.6, learned from r²SCAN without spin), with D3(BJ) added. From 1 choice of reacting atoms it relaxed 155 poses with the bonds half made, tried to climb from 5 of them to saddles, and drove the bonds from 16 other starts, and found 18 paths, repeats included. 5 of the lowest paths were then tried in DFT. The record gives one that runs downhill from the gas if there is one, and otherwise the lowest, preferring those without side reactions. Each saddle has a negative curvature in DFT, and was followed down on both sides. A lower path, or another reaction altogether, may exist. Any barrier between the gas and the path's start wasn't searched for in DFT. Beside those counts, a second search from 24 new starts, with another learned potential, offered DFT two further paths. The lowest product was also sought by a second search, from new starts.", "clusters": "A value “on a cluster” is the slab's in HSE06-D3(BJ), plus the named method's less HSE06-D3(BJ)'s on H4F4OSi2, which is cut from each structure around the reacting atoms, with H on its 3 cut bonds. A gas is its own cluster. Those runs are PySCF's, all-electron and scalar-relativistic (X2C), with density fitting and no counterpoise correction. The functionals are in x2c-TZVPPall with added diffuse functions, and the VV10 and rVV10 terms are evaluated on densities that were converged without them. CCSD(T) is on restricted Hartree–Fock orbitals in x2c-TZVPPall, with a frozen core, and without the empty natural orbitals that MP2 and HSE06 hardly fill. MP2 adds those orbitals and the step to x2c-QZVPPall with diffuse functions, without extrapolating. Whatever the cluster leaves out, such as most of a molecule's binding by dispersion, stays the hybrid's. As a test of the cut, the change from r²SCAN+rVV10 to HSE06-D3(BJ) in the barrier differs by 0.02 eV between cluster and slab, or 2% of that value. In six steps of deposition, ωB97M-V's values on a cluster lay a mean 0.07 eV (6%) from its values on the whole slab in our DFT code, mostly binding more, and 0.19 eV (25%) for one adsorption.", "zero_point_terms": "They are harmonic, from the vibrations of 8 atoms at and around the reacting bonds, with all the others held. DFT's are from central differences of 0.03 Å, which soften the turning of an X–H, so that a free H₂'s or HF's reads up to about 200i cm⁻¹. "}, "known_errors": ["Where 17 saddles from the same search were set against experiments, mostly for small molecules on silicon and metals, r²SCAN+rVV10's energy from the gas was off by 0.38 eV on average (70% of their mean size), and too low in 16. Against seven measured activation energies of eliminations from silanes, halodisilanes and germanes in the gas, r²SCAN+rVV10 with zero-point terms was off by 0.18 eV on average (8%), and missed our mark on the changes between like reactions (0.28 eV off, or about 100% of their mean size). On those molecules ωB97M-V (7%) and CCSD(T) (5%) met our marks. The highest step of one atom's removal didn't predict the measured activation energies of eight whole etches of Si and SiO₂, and missed our mark. Three of those, all by halogens or their atoms, had a stage for which no path to a stable product was found, and the other five were off by 0.8 eV on average (about 80%). These checks, and any counts of repeated searches, are from calculations in our DFT code, another code. The quickest 26 of 28 steps that were searched afresh in both codes had the same sort of outcome, though in one a search found only a part of the path. Their r²SCAN+rVV10 barriers and other energies differed by a mean 0.018 eV (under 2%), and by at most 0.05 eV but for two reaction energies (0.13 and 0.28 eV), whose searches probably found different products. The other 2 weren't compared.", "In a random 44 steps with a whole barrier, a harder search from another seed moved that by a mean 0.04 eV (3%), and lowered no highest saddle by over 0.05 eV, but in two it found only a barrier 0.3 or 0.5 eV (5 or 48%) higher. Of eight with a partial or stray path, it lowered one by 1.05 eV (75% of those barriers' mean). Of 11 with no barrier, it gave a saddle in one. ", "Energies are electronic ones, extrapolated to no smearing, with no zero-point, thermal or entropy terms and no spin–orbit coupling. They hold for this slab and coverage, and the slab's size wasn't varied for this case.", "A surface that earlier steps prepared may not be in its lowest form. "], "reacting_bonds": {"mechanism_searched": "The reacting Si atom gains F, and the O atom from which it parts gains H.", "site_and_mechanism": "directly", "bonds_to_form": ["Si71–F124", "O77–H125"], "bonds_to_break": ["F124–H125", "Si71–O77"]}, "outcome": "Two saddles were found on the path.", "values": [{"quantity": "barrier", "definition": "The energy of saddle 1 less that of the adsorbed complex. It's the path's largest rise from a minimum to a later saddle. The path itself starts 0.34 eV above the latter, and no barrier between those two was calculated.", "eV": {"r²SCAN+rVV10": 1.27, "CCSD(T) on a cluster": 1.48, "HSE06-D3(BJ)": 1.34, "rev-vdW-DF2": 1.23, "RPBE": 1.49, "ωB97M-V on a cluster": 1.36}, "agreement": "The slab's 3 methods with dispersion span 0.11 eV, or 9% of r²SCAN+rVV10's value.", "zero_point_term_to_add_eV": {"r²SCAN+rVV10": -0.08}}, {"quantity": "saddle's energy from the gas", "definition": "The energy of saddle 1 less that of the reactants apart. It's negative where the saddle lies below the gas's level.", "eV": {"r²SCAN+rVV10": 0.6, "CCSD(T) on a cluster": 0.92, "HSE06-D3(BJ)": 0.78, "rev-vdW-DF2": 0.66, "RPBE": 1.22, "ωB97M-V on a cluster": 0.79}, "agreement": "The slab's 3 methods with dispersion agree on the sign, and span 0.18 eV, or 30% of r²SCAN+rVV10's value. RPBE, without dispersion, has the same sign as r²SCAN+rVV10.", "zero_point_term_to_add_eV": {"r²SCAN+rVV10": 0.01}}, {"quantity": "reverse barrier", "definition": "The energy of saddle 1 less that of the path's end. It's the largest such rise on the way back from the path's end.", "eV": {"r²SCAN+rVV10": 1.17, "CCSD(T) on a cluster": 1.41, "HSE06-D3(BJ)": 1.25, "rev-vdW-DF2": 1.18, "RPBE": 1.59, "ωB97M-V on a cluster": 1.31}, "agreement": "The slab's 3 methods with dispersion span 0.08 eV, or 7% of r²SCAN+rVV10's value.", "zero_point_term_to_add_eV": {"r²SCAN+rVV10": -0.09}}, {"quantity": "adsorption energy", "definition": "The energy of the adsorbed complex less that of the reactants apart. It's negative where the gas binds, before it reacts. Only places near the reacting sites were searched.", "eV": {"r²SCAN+rVV10": -0.67, "CCSD(T) on a cluster": -0.56, "HSE06-D3(BJ)": -0.56, "rev-vdW-DF2": -0.57, "RPBE": -0.27, "ωB97M-V on a cluster": -0.57}, "agreement": "The slab's 3 methods with dispersion agree on the sign, and span 0.11 eV, or 16% of r²SCAN+rVV10's value. RPBE, without dispersion, has the same sign as r²SCAN+rVV10.", "zero_point_term_to_add_eV": {"r²SCAN+rVV10": 0.09}}, {"quantity": "reaction energy", "definition": "The energy of the products apart less that of the reactants apart. It's negative where the step releases energy. The surface after was relaxed from this path's end, and may not be in its lowest form.", "eV": {"r²SCAN+rVV10": -0.22, "CCSD(T) on a cluster": -0.21, "HSE06-D3(BJ)": -0.19, "rev-vdW-DF2": -0.3, "RPBE": -0.69, "ωB97M-V on a cluster": -0.21}, "agreement": "The slab's 3 methods with dispersion agree on the sign, and span 0.11 eV, or 50% of r²SCAN+rVV10's value. RPBE, without dispersion, has the same sign as r²SCAN+rVV10.", "zero_point_term_to_add_eV": {"r²SCAN+rVV10": 0.08}}, {"quantity": "reaction energy before anything leaves", "definition": "The energy of the path's end less that of the reactants apart.", "eV": {"r²SCAN+rVV10": -0.57, "CCSD(T) on a cluster": -0.49, "HSE06-D3(BJ)": -0.48, "rev-vdW-DF2": -0.52, "RPBE": -0.37, "ωB97M-V on a cluster": -0.53}, "agreement": "The slab's 3 methods with dispersion agree on the sign, and span 0.09 eV, or 16% of r²SCAN+rVV10's value. RPBE, without dispersion, has the same sign as r²SCAN+rVV10.", "zero_point_term_to_add_eV": {"r²SCAN+rVV10": 0.09}}, {"quantity": "desorption energy of what leaves", "definition": "The energy of the products apart less that of the path's end. It includes the surface's relaxation afterwards, and no barrier to it was searched for.", "eV": {"r²SCAN+rVV10": 0.35, "CCSD(T) on a cluster": 0.28, "HSE06-D3(BJ)": 0.28, "rev-vdW-DF2": 0.23, "RPBE": -0.31, "ωB97M-V on a cluster": 0.32}, "agreement": "The slab's 3 methods with dispersion agree on the sign, and span 0.12 eV, or 34% of r²SCAN+rVV10's value. RPBE, without dispersion, has the opposite sign to r²SCAN+rVV10.", "zero_point_term_to_add_eV": {"r²SCAN+rVV10": -0.02}}], "rate_constants": {"about": "log₁₀ of rates in s⁻¹ over one saddle at one site, by harmonic transition-state theory. Each takes its method's energies, and r²SCAN+rVV10's quantum vibrations of the atoms that the zero-point terms cover, with those under 50 cm⁻¹ raised to that. The spread is that of the methods with dispersion. It isn't the whole error, since tunnelling, other paths, anharmonic motion and the other atoms' entropy are left out. None is given where a barrier is too low for the theory, or from a molecule that the method binds by under 3kT. They haven't been checked against measurements, and aren't rates of growth or etching.", "tables": [{"of": "From the gas over saddle 1. It's for a free site and an ideal gas at 1 Torr, and holds while adsorbed molecules mostly desorb again. None is given where they would mostly fill the site.", "rates": [{"celsius": 25, "log10_per_second": {"r²SCAN+rVV10": null, "CCSD(T) on a cluster": -13.2, "HSE06-D3(BJ)": -10.8, "rev-vdW-DF2": -8.8, "RPBE": -18.3, "ωB97M-V on a cluster": -10.9}}, {"celsius": 250, "log10_per_second": {"r²SCAN+rVV10": -3.6, "CCSD(T) on a cluster": -6.7, "HSE06-D3(BJ)": -5.3, "rev-vdW-DF2": -4.2, "RPBE": -9.6, "ωB97M-V on a cluster": -5.4}, "spread_in_decades": 3.1}, {"celsius": 600, "log10_per_second": {"r²SCAN+rVV10": -1.3, "CCSD(T) on a cluster": -3.2, "HSE06-D3(BJ)": -2.4, "rev-vdW-DF2": -1.7, "RPBE": -4.9, "ωB97M-V on a cluster": -2.4}, "spread_in_decades": 1.9}]}, {"of": "From the adsorbed complex over saddle 1. The molecule can desorb instead, so this doesn't rank gases by how readily they react.", "rates": [{"celsius": 25, "log10_per_second": {"r²SCAN+rVV10": -7.8, "CCSD(T) on a cluster": -11.5, "HSE06-D3(BJ)": -9.0, "rev-vdW-DF2": -7.3, "RPBE": -11.6, "ωB97M-V on a cluster": -9.4}, "spread_in_decades": 4.2}, {"celsius": 250, "log10_per_second": {"r²SCAN+rVV10": 0.8, "CCSD(T) on a cluster": -1.3, "HSE06-D3(BJ)": 0.1, "rev-vdW-DF2": 1.1, "RPBE": -1.4, "ωB97M-V on a cluster": -0.1}, "spread_in_decades": 2.4}, {"celsius": 600, "log10_per_second": {"r²SCAN+rVV10": 5.4, "CCSD(T) on a cluster": 4.1, "HSE06-D3(BJ)": 4.9, "rev-vdW-DF2": 5.6, "RPBE": null, "ωB97M-V on a cluster": 4.8}, "spread_in_decades": 1.5}]}, {"of": "Backwards from the path's end over saddle 1. The molecule can desorb instead, so this doesn't rank gases by how readily they react.", "rates": [{"celsius": 25, "log10_per_second": {"r²SCAN+rVV10": -6.7, "CCSD(T) on a cluster": -10.9, "HSE06-D3(BJ)": -8.2, "rev-vdW-DF2": -7.0, "RPBE": null, "ωB97M-V on a cluster": -9.1}, "spread_in_decades": 4.2}, {"celsius": 250, "log10_per_second": {"r²SCAN+rVV10": 1.1, "CCSD(T) on a cluster": -1.3, "HSE06-D3(BJ)": 0.2, "rev-vdW-DF2": 0.9, "RPBE": null, "ωB97M-V on a cluster": -0.3}, "spread_in_decades": 2.4}, {"celsius": 600, "log10_per_second": {"r²SCAN+rVV10": 5.2, "CCSD(T) on a cluster": 3.8, "HSE06-D3(BJ)": 4.7, "rev-vdW-DF2": null, "RPBE": null, "ωB97M-V on a cluster": 4.4}}]}]}, "notes": ["A separate search over sites and conformers found no product of this equation alone that lies more than 0.05 eV below this path's."], "states": {"about": "All of these are r²SCAN+rVV10's, unless a key names another method. An atom's number is its place in the cell, and a bonded neighbour is any atom within about 1.3 times the sum of the covalent radii, which at a saddle can be a mere contact. Energies count from the surface before the step, with any arriving gas far away. An imaginary wavenumber is from DFT's curvature along a direction that the optimiser's model gave, so its size is roughly a lower limit. Stiff vibrations are the harmonic ones above 1300 cm⁻¹, of the atoms around the reacting bonds alone. A slab's gap and edges are those of the whole thin slab at its k-points, surface states and underside included, so they aren't the material's own. Where a molecule has no bound empty level, its LUMO is a state of its box. The dipole is the whole cell's, and is positive where its positive end is on top. Bader's charges are from VASP's smooth valence density, in basins that critic2 found, and in tests lay up to 0.23 e from those of our DFT code (about 6% of Si's, and 10% of H's). ", "in_order": [{"state": "the surface before the step", "is": "a minimum", "lengths_Å": {"Si71–O77": 1.6}, "bonded_neighbours_Å": {"Si71": "F119 1.57, F120 1.57, F122 1.57, O77 1.60", "O77": "Si71 1.60, Si67 1.64"}, "bader_charges_e": {"Si71": 3.28, "O77": -1.62}, "gap_eV": {"r²SCAN+rVV10": 6.17, "HSE06-D3(BJ)": 7.29}, "band_edges_from_the_vacuum_eV": {"r²SCAN+rVV10": {"highest_filled": -8.33, "lowest_empty": -2.16}, "HSE06-D3(BJ)": {"highest_filled": -9.28, "lowest_empty": -2.0}}, "dipole_e_Å": -0.33, "angles_deg": {"Si71–O77–Si67": 134}}, {"state": "the arriving gas", "is": "a molecule of HF", "lengths_Å": {"F124–H125": 0.92}, "stiff_vibrations_per_cm": [4055], "bonded_neighbours_Å": {"F124": "H125 0.92", "H125": "F124 0.92"}, "bader_charges_e": {"F124": -0.77, "H125": 0.77}, "homo_lumo_gap_eV": {"r²SCAN+rVV10": 9.72, "HSE06-D3(BJ)": 10.73}}, {"state": "the adsorbed complex", "is": "a minimum off the path, the lowest that was found with the gas whole, which may lie at another site", "energy_eV": -0.67, "lengths_Å": {"F124–H125": 0.96, "H125–O101": 1.62, "F124–H108": 1.74}, "stiff_vibrations_per_cm": [3269], "bonded_neighbours_Å": {"O101": "H106 0.97, Si66 1.64", "H108": "O103 0.98", "F124": "H125 0.96", "H125": "F124 0.96"}, "bader_charges_e": {"O101": -1.48, "H108": 0.72, "F124": -0.81, "H125": 0.79, "sum over the atoms from the gas": -0.03}, "gap_eV": {"r²SCAN+rVV10": 6.3, "HSE06-D3(BJ)": 7.4}, "dipole_e_Å": -0.44}, {"state": "the path's start", "is": "a minimum", "energy_eV": -0.33, "lengths_Å": {"Si71–F124": 2.77, "O77–H125": 2.83, "F124–H125": 0.96, "Si71–O77": 1.61}}, {"state": "saddle 1", "is": "a saddle", "energy_eV": 0.6, "lengths_Å": {"Si71–F124": 2.04, "O77–H125": 1.15, "F124–H125": 1.22, "Si71–O77": 1.71}, "angles_deg": {"H125–F124–Si71": 71, "O77–Si71–F124": 70, "F124–H125–O77": 132, "Si71–O77–H125": 86}, "imaginary_wavenumber_per_cm": 666, "stiff_vibrations_per_cm": [1947], "bonded_neighbours_Å": {"Si71": "F120 1.57, F122 1.57, F119 1.59, F124 2.04, O77 1.71", "O77": "H125 1.15, Si67 1.69, Si71 1.71", "F124": "H125 1.22, Si71 2.04", "H125": "O77 1.15, F124 1.22"}, "bader_charges_e": {"Si71": 3.29, "O77": -1.56, "F124": -0.79, "H125": 0.69}, "gap_eV": {"r²SCAN+rVV10": 6.35, "HSE06-D3(BJ)": 7.46}, "dipole_e_Å": -0.43}, {"state": "intermediate 1", "is": "a minimum", "energy_eV": -0.18, "lengths_Å": {"Si71–F124": 1.67, "O77–H125": 1.01, "F124–H125": 2.21, "Si71–O77": 1.84}}, {"state": "saddle 2", "is": "a saddle", "energy_eV": -0.16, "lengths_Å": {"Si71–F124": 1.65, "O77–H125": 1.0, "F124–H125": 2.17, "Si71–O77": 1.93}, "angles_deg": {"H125–F124–Si71": 78, "O77–Si71–F124": 80, "F124–H125–O77": 85, "Si71–O77–H125": 108}, "stiff_vibrations_per_cm": [1330, 3110], "bonded_neighbours_Å": {"Si71": "F120 1.58, F122 1.60, F119 1.62, F124 1.65, O77 1.93", "O77": "H125 1.00, Si67 1.68, Si71 1.93", "F124": "Si71 1.65", "H125": "O77 1.00"}, "bader_charges_e": {"Si71": 3.3, "O77": -1.54, "F124": -0.84, "H125": 0.71}, "gap_eV": {"r²SCAN+rVV10": 6.24, "HSE06-D3(BJ)": 7.35}, "dipole_e_Å": -0.67}, {"state": "the path's end", "is": "a minimum", "energy_eV": -0.57, "lengths_Å": {"Si71–F124": 1.58, "O77–H125": 0.97, "F124–H125": 2.75, "Si71–O77": 2.79}, "stiff_vibrations_per_cm": [3516], "bonded_neighbours_Å": {"Si71": "F120 1.56, F119 1.56, F122 1.56, F124 1.58", "O77": "H125 0.97, Si67 1.62", "F124": "Si71 1.58", "H125": "O77 0.97"}, "bader_charges_e": {"Si71": 3.3, "O77": -1.5, "F124": -0.84, "H125": 0.68}, "gap_eV": {"r²SCAN+rVV10": 6.25, "HSE06-D3(BJ)": 7.36}, "dipole_e_Å": -0.32}, {"state": "the surface after the step", "is": "a minimum", "lengths_Å": {"O77–H125": 0.97}, "stiff_vibrations_per_cm": [3605], "bonded_neighbours_Å": {"O77": "H125 0.97, Si67 1.63", "H125": "O77 0.97"}, "bader_charges_e": {"O77": -1.51, "H125": 0.7}, "gap_eV": {"r²SCAN+rVV10": 6.36, "HSE06-D3(BJ)": 7.48}, "band_edges_from_the_vacuum_eV": {"r²SCAN+rVV10": {"highest_filled": -8.5, "lowest_empty": -2.14}, "HSE06-D3(BJ)": {"highest_filled": -9.43, "lowest_empty": -1.95}}, "dipole_e_Å": -0.3}, {"state": "the leaving gas", "is": "a molecule of SiF₄", "lengths_Å": {"Si71–F124": 1.56}, "bonded_neighbours_Å": {"Si71": "F122 1.56, F120 1.56, F119 1.56, F124 1.56", "F124": "Si71 1.56"}, "bader_charges_e": {"Si71": 3.3, "F124": -0.82}, "homo_lumo_gap_eV": {"r²SCAN+rVV10": 10.5, "HSE06-D3(BJ)": 11.51}}]}, "structures": {"about": "Positions in Å of the reacting groups and the atoms that hold them, with the vacuum along +z. The minima and saddles are r²SCAN+rVV10's. The slab is periodic in its plane, so two bonded atoms may be printed a cell apart.", "the path's start": "Si67 5.16 7.16 13.69; Si71 4.39 9.02 15.91; O77 4.85 8.59 14.43; F119 3.90 7.77 16.72; F120 5.60 9.63 16.70; F122 3.18 10.01 15.87; F124 5.15 11.44 14.81; H125 4.79 11.37 13.92", "saddle 1": "Si67 5.19 7.16 13.71; Si71 4.16 9.19 15.94; O77 4.87 8.62 14.48; F119 3.31 7.90 16.30; F120 5.17 9.27 17.14; F122 3.04 10.29 15.89; F124 5.31 10.66 15.11; H125 5.32 9.68 14.38", "saddle 2": "Si67 5.32 7.18 13.59; Si71 4.31 9.39 15.85; O77 5.06 8.72 14.19; F119 3.37 8.07 15.77; F120 5.44 8.92 16.85; F122 3.16 10.25 16.54; F124 5.01 10.77 15.28; H125 5.06 9.48 13.54", "the path's end": "Si67 5.33 7.22 13.59; Si71 4.64 9.38 16.75; O77 5.25 8.75 14.10; F119 3.36 8.67 16.19; F120 5.88 8.44 16.80; F122 4.31 9.82 18.22; F124 4.96 10.71 15.96; H125 4.93 9.46 13.51"}, "run_times": ["search for the lowest product with the learned potential PET-MAD and D3(BJ), 3 runs (121 to 125 atoms): 533 to 834 s each on 16 vCPUs (AMD EPYC).", "relaxations with the learned potential PET-MAD and D3(BJ) (123 atoms): 735 s on 8 vCPUs (AMD EPYC).", "search for the step's paths with the learned potential PET-MAD and D3(BJ) (125 atoms): 4,346 s on 16 vCPUs (AMD EPYC).", "starts for a second search with the learned potential PET-MAD and D3(BJ) (125 atoms): 453 s on 8 vCPUs (AMD EPYC).", "searches for saddles and their ends with a learned potential, and not DFT (125 atoms): 102 s on one shared H100.", "single points on a second search's paths with the learned potential PET-MAD and D3(BJ) (125 atoms): 194 s on 4 vCPUs (Intel Xeon).", "first guesses at the step's saddles with the learned potential PET-MAD and D3(BJ) (125 atoms): 617 s on 16 vCPUs (AMD EPYC).", "relaxations with a learned potential, and not DFT (120 atoms): 29 s on one shared H100.", "checks of the proposed structures with the learned potential PET-MAD and D3(BJ) (125 atoms): 45 s on 8 vCPUs (AMD EPYC).", "single points of a molecule or a capped cluster in HSE06-D3(BJ), ωB97M-V, r²SCAN+rVV10, in a triple-zeta basis, in PySCF, 8 runs (2 to 11 atoms): 10 to 84 s each on 8 vCPUs (AMD EPYC, Intel Xeon).", "CCSD(T) of a molecule or a capped cluster in a triple-zeta basis, with MP2 in a quadruple-zeta one, in PySCF, 4 runs (2 to 9 atoms): 10 to 99 s each on 8 vCPUs (AMD EPYC, Intel Xeon).", "CCSD(T) of a molecule or a capped cluster in a triple-zeta basis, with MP2 in a quadruple-zeta one, in PySCF, 4 runs (11 atoms): 158 to 176 s each on 16 vCPUs (AMD EPYC, Intel Xeon)."]}